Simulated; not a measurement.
{"formula": "GaGeS", "space_group": "R-3m", "property": "effective masses", "method": {"name": "r²SCAN+rVV10 without spin–orbit coupling or phonons, as the bare bands' conductivity masses, averaged over each edge's carriers at 300 K", "program": "The DFT code and BoltzTraP2 26.3.1", "known_error": "In our tests against HSE06 with spin–orbit coupling, r²SCAN's mean masses were 8% off for the electrons of 12 semiconductors and 13% off for the holes of nine, which were mostly too light."}, "notes": ["A carrier's mass is the harmonic mean over directions.", "The distance to the next band is the least at one k-point, among the states within 0.1 eV of the edge.", "Spin–orbit coupling splits a degenerate valence top, and can make the holes' density-of-states mass lighter.", "Values are capped at 50 mₑ. A heavier mass is only rough, and the interpolation's noise can make it far too light.", "Coordinates of k are in the reciprocal axes of the conventional cell."], "caution": "The crystal's structure or ground state is in some doubt; see the notes after the results.", "values": {"electron_mass_mₑ": 0.17, "electron_masses_by_direction_mₑ": {"in the ab plane": 0.18, "along c": 0.17}, "electron_density_of_states_mass_mₑ": 0.16, "effective_density_of_conduction_states_at_300_K_per_cm3": 1.6e+18, "conduction_bottom_at": "zone-boundary point k = (0, 0, 1.5)", "distance_to_the_next_conduction_band_eV": 0.98, "hole_mass_mₑ": 0.39, "hole_masses_by_direction_mₑ": {"in the ab plane": 0.26, "along c": "over 50"}, "hole_density_of_states_mass_mₑ": 1.6, "effective_density_of_valence_states_at_300_K_per_cm3": 5.1e+19, "valence_top_at": "Γ", "distance_to_the_next_valence_band_eV": 0.0}, "structure": {"cell": {"a": 3.765, "c": 32.453}, "sites": [["Ga", "6c", 0, 0, 0.2447], ["Ge", "6c", 0, 0, 0.3192], ["S", "6c", 0, 0, 0.1185]], "relaxed_in": "r²SCAN+rVV10", "starting_structure": "a calculated one from the Alexandria database"}, "ground_state": {"method": "r²SCAN+rVV10", "program": "dft", "energy_above_hull_meV_per_atom": 50, "magnetic_order": "none"}, "notes_on_the_results": {"notes": ["The valence band comes within 0.02 eV of its top at the zone-boundary point k = (0, 0, 1.5) too.", "Holes, whose edge lies at Γ: 0.26 mₑ in the ab plane and 3600 along c, with a harmonic mean of 0.39. Their band comes within 0.02 eV of that edge at the zone-boundary point k = (0, 0, 1.5), where the gap counts as direct. Their density-of-states mass, with all bands and valleys, is 1.61 mₑ. Two bands meet at the edge.", "The remaining notes are on the crystal's structure and ground state.", "In r²SCAN+rVV10, a gap as narrow as this crystal's is often half the real one, or less."]}, "run_times": {"this_property": ["r²SCAN+rVV10 single point with band energies, 5 runs (6 atoms, 169 k-points): from 4 s (bands at 1 k-point) to 13 s (bands at 105 k-points) on 4 vCPUs (AMD EPYC), summing to 51 s.", "r²SCAN+rVV10 single point with band energies, 2 runs (6 atoms, 169 k-points, bands at 320 k-points): 7 to 8 s each on 16 vCPUs (AMD EPYC).", "BoltzTraP2, band interpolation and Boltzmann transport (6 atoms, 4 bands, 398 irreducible k-points): 25 s on 4 vCPUs (AMD EPYC).", "Together these used 9.1 vCPU-minutes."]}}